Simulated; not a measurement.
{"formula": "FrK2CoO2", "space_group": "I4/mmm", "property": "electric field gradients and quadrupole couplings", "method": {"name": "r²SCAN", "program": "dft", "known_error": "In our tests on 74 crystals, none a known magnet or with a U, 83 quadrupole couplings lay typically 10% from the measured ones, but small ones can be far off, and in four salts with nearly degenerate d orbitals Fe's Mössbauer splittings were mostly 1.6 to 3 times too large."}, "notes": ["The gradients are for atoms at rest. Vzz is the tensor's principal value of largest size. A coupling is the size of eQVzz/h, for the isotope's tabulated quadrupole moment Q (Stone, IAEA, INDC(NDS)-0833, 2021).", "We haven't compared a gradient at Fr with measurement, so the known error doesn't cover it.", "The gradients are those of the magnetic state, whose order, uneven filling of the orbitals or slight distortion can give a site a gradient or an asymmetry that the structure's symmetry forbids. Where it makes a site's atoms differ, the largest is given. An NQR line leaves out the hyperfine field of that order, which would split it.", "The values leave out spin–orbit coupling.", "The remaining notes are on the crystal's structure and ground state.", "Nearly all the compounds of Fr from which the hull is built are copies of like elements' compounds, so a missing competing phase is likelier than usual.", "r²SCAN can choose the wrong magnetic order, or give one to a crystal that really has none."], "caution": "The crystal's structure or ground state is in some doubt; see the notes after the results.", "structure": {"cell": {"a": 5.252, "c": 9.967}, "sites": [["Fr", "2a", 0, 0, 0], ["K", "4d", 0, 0.5, 0.25], ["Co", "2b", 0, 0, 0.5], ["O", "4e", 0, 0, 0.3249]], "relaxed_in": "r²SCAN", "starting_structure": "a guess, made by putting other elements into another crystal's structure, with its cell estimated from like compounds, by learned potentials and a fit to DFT's volumes"}, "values": {"sites": {"Fr": {"Vzz_1e21_V_per_m2": -9.53, "asymmetry": 0.02}, "K": {"Vzz_1e21_V_per_m2": 3.92, "asymmetry": 0.0, "isotope": "39K", "quadrupole_coupling_size_MHz": 5.72, "highest_NQR_line_MHz": 2.86}, "Co": {"Vzz_1e21_V_per_m2": 4.85, "asymmetry": 0.0, "Vzz_axis": "along c (towards a neighbouring O)", "isotope": "59Co", "quadrupole_coupling_size_MHz": 49.3, "highest_NQR_line_MHz": 10.6}, "O": {"Vzz_1e21_V_per_m2": 0.56, "asymmetry": 0.04, "isotope": "17O", "quadrupole_coupling_size_MHz": 0.349, "highest_NQR_line_MHz": 0.105}}}, "ground_state": {"method": "r²SCAN", "program": "dft", "energy_above_hull_meV_per_atom": 0, "magnetic_order": "antiferromagnetic"}, "notes_on_the_results": {"notes": ["By Löwdin's projections, Co's d orbitals hold 7.62 electrons, and dxy + dx²−y² − (dxz + dyz)/2 − dz² is +1.25, with z along the axis of Vzz. These counts move charge from anions to cations, so they compare only between sites with like neighbours, and to about 0.03 electron. A positive imbalance makes Vzz more positive, but uneven p orbitals, which aren't counted, often outweigh it.", "The remaining notes are on the crystal's structure and ground state.", "In rougher runs, whose k-points may differ, another magnetic order lies only 0.2 meV per Co above the one that is given, and has a gap in r²SCAN that is about 0.3 eV wider.", "Without a U, the gap in r²SCAN of a compound with moments on an open d shell can be several times too narrow."]}, "run_times": {"this_property": ["r²SCAN single point with electric field gradients (12 atoms, 144 k-points, spin-polarised): 24 s on 16 vCPUs (AMD EPYC).", "r²SCAN single point (12 atoms, 144 k-points, spin-polarised): 47 s on 16 vCPUs (Intel Xeon).", "Together these used 19 vCPU-minutes."]}}